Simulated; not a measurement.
{"material": "amorphous ZnGa₂O₄", "nominal_atomic_percent": {"Ga": 28.57, "O": 57.14, "Zn": 14.29}, "how_its_cells_were_made": "The learned potential PET-MAD-S 1.6 cooled 6 melts of about 98 atoms (starting temperature 2900 to 3300 K) at 63 to 73 K/ps, with its pressure corrected to DFT's, to 45% of their starting temperature, and then to 300 K in a few ps. VASP, in r²SCAN+rVV10 without spin, then relaxed each glass's atoms and volume at 0 K. Springs kept the hot anions from pairing. So fast a quench leaves more disorder than a real glass has, and the composition may really crystallise or unmix.", "cell": "Number 2 of 6. One cell's values scatter about the glass's.", "atoms_in_the_cell": {"Ga": 28, "O": 56, "Zn": 14}, "structure": {"method": "A learned potential's quench, last relaxed in r²SCAN+rVV10 by our DFT code.", "cubic_cell_side_angstrom": 10.652, "positions_angstrom": {"Ga": [[4.02, 9.64, 8.6], [3.6, 1.57, 9.73], [5.89, 1.56, 4.46], [5.33, 7.67, 10.47], [0.04, 8.35, 10.35], [8.28, 3.17, 4.19], [2.12, 4.16, 6.51], [5.0, 2.58, 1.4], [1.64, 3.27, 0.42], [0.47, 2.7, 8.46], [1.44, 7.4, 2.44], [8.38, 9.91, 4.96], [3.5, 4.97, 9.43], [5.33, 4.65, 5.4], [1.23, 4.85, 3.29], [8.96, 5.81, 2.76], [0.16, 1.85, 2.75], [4.9, 9.3, 2.29], [7.74, 8.32, 1.57], [2.22, 10.22, 1.01], [0.84, 8.88, 5.49], [6.91, 9.01, 7.55], [1.64, 7.03, 8.05], [6.54, 7.47, 4.47], [8.08, 1.65, 7.0], [6.74, 5.21, 0.56], [9.96, 4.54, 6.02], [5.99, 2.92, 9.06]], "O": [[5.43, 8.89, 3.99], [1.06, 3.36, 2.24], [1.74, 2.28, 6.82], [4.45, 7.7, 1.43], [0.14, 9.95, 9.49], [7.41, 0.82, 5.32], [0.08, 6.09, 2.42], [8.19, 4.66, 1.56], [8.75, 5.6, 6.87], [6.84, 2.91, 7.46], [6.47, 3.33, 4.63], [7.53, 8.46, 5.72], [2.43, 9.73, 5.66], [9.82, 1.44, 7.88], [8.41, 8.39, 8.4], [8.54, 9.97, 3.15], [1.84, 2.12, 9.54], [5.7, 9.15, 9.44], [4.22, 3.35, 8.92], [7.21, 4.19, 9.73], [0.59, 7.45, 6.59], [5.84, 5.7, 6.81], [1.5, 8.46, 0.94], [10.41, 2.92, 10.35], [3.32, 10.22, 2.49], [7.46, 0.13, 8.0], [8.28, 1.15, 0.24], [5.94, 1.54, 2.61], [4.92, 6.15, 9.52], [3.8, 3.7, 5.73], [6.5, 9.69, 1.36], [9.24, 2.73, 5.76], [9.45, 8.52, 1.03], [3.32, 10.39, 10.25], [0.59, 0.48, 1.49], [2.79, 5.56, 7.7], [3.08, 8.08, 8.46], [9.04, 4.83, 4.28], [5.14, 8.75, 7.03], [7.82, 7.24, 3.09], [0.9, 1.14, 4.21], [4.35, 0.86, 5.06], [0.24, 6.95, 9.24], [0.74, 8.59, 3.66], [0.42, 4.32, 7.58], [10.0, 10.03, 5.95], [5.26, 4.44, 1.4], [6.98, 7.02, 0.42], [0.99, 4.62, 5.07], [5.61, 1.71, 10.41], [5.45, 6.02, 4.13], [2.26, 4.94, 0.05], [3.27, 2.23, 0.95], [8.99, 2.18, 2.81], [2.59, 6.09, 3.04], [4.22, 0.75, 8.09]], "Zn": [[7.68, 0.73, 2.06], [7.3, 4.88, 7.78], [4.55, 6.87, 7.61], [3.62, 1.82, 6.62], [2.61, 0.34, 4.12], [6.8, 0.1, 10.03], [4.42, 5.96, 2.43], [9.52, 10.02, 8.04], [10.16, 0.87, 10.39], [4.33, 9.5, 5.48], [9.54, 7.04, 7.74], [0.2, 1.37, 5.97], [8.67, 3.16, 0.42], [10.29, 9.61, 2.46]]}}, "density": {"method": "The volume that VASP's r²SCAN+rVV10 gave after the learned potential's quench.", "known_error": "It was 4% from the measured density (root mean square) in 45 oxide glasses and dense films.", "g_per_cm3": 5.17}, "thermal_conductivity": {"method": "Calculated by the harmonic theory of Allen and Feldman, in r²SCAN+rVV10 without spin, by our plane-wave PAW DFT code. That relaxed the cell's atoms again at its volume, to 0.003 eV/Å, and found its force constants by perturbation theory, at 500 eV and Γ. They were interpolated to 4×4×4 wavevectors, with the long-ranged forces of the Born charges. A mode's diffusivity sums its couplings to the others by the heat flux, and we gave that sum's delta function a Gaussian's standard deviation of 1 meV, which is four spacings of the lower half of the modes. The modes have Bose–Einstein statistics, and the structure is frozen at every temperature. Anharmonicity, the long free paths of sound waves, any electrons' heat and a film's interfaces are left out.", "known_error": "It usually reads low, and it failed its check on films. For about 55 bulk oxide glasses at room temperature, it gave a median 0.8 of the measured value, and 0.65 to 1.1 for eight in ten. About a quarter of those were measured as diffusivities, which we multiplied by our own heat capacities. For 19 oxide and nitride films the median was 0.8 too, but that range was 0.5 to 1.6, and it predicted the changes between one laboratory's films no better than assuming none. In–Zn and In–Ga–Zn oxides read 0.45 to 0.75, and no oxide of Hf or Zr could be checked. Other temperatures are nearly unchecked, and the cold values can be much lower still, as Si₃N₄'s was at 100 K.", "at_300_k_w_per_m_k": 0.811, "along_x_y_and_z_at_300_k_w_per_m_k": [0.839, 0.791, 0.801], "by_temperature_w_per_m_k": {"100 K": 0.471, "150 K": 0.613, "200 K": 0.705, "250 K": 0.767, "300 K": 0.811, "400 K": 0.864, "500 K": 0.894, "600 K": 0.911}}, "dielectric_response": {"method": "Perturbation theory in r²SCAN+rVV10 by our DFT code, on a shifted 2×2×2 mesh, with the ions' part from the harmonic modes at Γ. One soft mode can dominate that part in a cell.", "known_error": "These weren't themselves checked against measurements. In 356 oxide cells both constants were a median 2% above those of a method in VASP, whose static constant erred by about 25% against measured oxides. That one was 1.6 to 1.8 times too high for five of nine films with much La or Zr, and only 0.4 to 0.6 of the four highest measured constants, those of Nb₂O₅, SrTa₂O₆, LaLuO₃ and a bismuth borate.", "electronic_dielectric_constant": 3.6, "static_dielectric_constant": 10.3, "mean_born_charges_e": {"Ga": 2.87, "O": -1.96, "Zn": 2.11}}, "run_times": ["r²SCAN+rVV10 relaxation, perturbation theory with a field and Allen–Feldman sums in our DFT code (98 atoms): 618 s on 16 vCPUs (AMD EPYC)."]}